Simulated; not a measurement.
{"material": "amorphous In₈Se₇₂Te₂₀", "nominal_atomic_percent": {"In": 8.0, "Se": 72.0, "Te": 20.0}, "how_its_cells_were_made": "A learned potential (a NEP) cooled 6 melts of about 100 atoms (starting temperature 1200 K) at 0.7 K/ps, under 0.3 GPa, and another, PET-MAD, annealed them. VASP, in r²SCAN+rVV10 without spin, then relaxed each glass's atoms and volume at 0 K. The melts were cooled under a load, which was chosen to bring six trial glasses near their measured densities. So fast a quench leaves more disorder than a real glass has, and the composition may really crystallise or unmix.", "cell": "Number 6 of 6. One cell's values scatter about the glass's.", "atoms_in_the_cell": {"In": 8, "Se": 72, "Te": 20}, "structure": {"method": "A learned potential's quench, last relaxed in r²SCAN+rVV10 by our DFT code.", "cubic_cell_side_angstrom": 14.612, "positions_angstrom": {"In": [[4.92, 5.53, 8.33], [2.51, 7.76, 9.9], [12.54, 8.52, 4.99], [5.56, 9.11, 7.3], [6.05, 7.49, 11.14], [8.97, 5.86, 13.25], [13.41, 8.59, 9.0], [0.44, 5.15, 7.15]], "Se": [[13.56, 2.93, 11.04], [6.6, 8.2, 4.93], [6.78, 13.11, 4.55], [6.5, 3.44, 7.98], [10.12, 10.13, 1.03], [5.37, 2.03, 9.54], [4.62, 9.58, 10.44], [0.53, 10.8, 5.28], [10.03, 14.01, 9.4], [10.94, 5.04, 11.72], [10.68, 4.58, 6.22], [10.14, 2.18, 13.09], [7.96, 1.83, 5.47], [8.79, 0.64, 14.31], [3.74, 12.22, 3.52], [10.46, 7.24, 3.98], [10.63, 7.44, 8.87], [2.31, 9.49, 1.26], [12.28, 0.85, 2.0], [8.81, 1.51, 3.38], [1.29, 3.65, 2.87], [13.57, 3.58, 5.74], [11.51, 12.51, 10.44], [1.79, 13.29, 0.09], [0.03, 6.28, 9.44], [8.14, 13.79, 2.83], [13.13, 9.54, 11.47], [9.78, 9.35, 10.03], [0.19, 7.45, 5.92], [4.05, 5.7, 10.82], [7.94, 10.86, 7.96], [7.23, 11.75, 14.04], [1.2, 9.88, 8.68], [4.49, 11.38, 6.56], [13.5, 9.44, 2.71], [3.56, 6.58, 4.02], [7.3, 6.84, 1.54], [4.5, 9.72, 1.99], [3.02, 0.87, 12.09], [6.99, 7.3, 8.69], [12.83, 13.72, 12.02], [5.36, 4.33, 14.03], [13.56, 1.58, 6.99], [9.75, 4.88, 0.93], [9.6, 5.53, 9.85], [4.07, 12.97, 0.28], [13.97, 1.2, 0.36], [6.97, 4.33, 12.33], [14.28, 6.11, 0.51], [1.13, 3.85, 11.4], [7.73, 8.13, 13.01], [10.54, 3.0, 7.98], [12.66, 13.4, 2.99], [3.52, 5.8, 1.81], [1.97, 2.73, 13.25], [11.38, 3.39, 0.05], [11.02, 12.2, 0.55], [2.81, 4.05, 6.93], [11.99, 9.83, 7.16], [3.42, 7.43, 7.29], [13.86, 4.57, 2.35], [6.78, 5.2, 3.08], [8.37, 5.24, 6.09], [1.63, 7.98, 12.44], [7.85, 13.74, 10.33], [8.43, 10.44, 2.6], [5.06, 1.8, 2.76], [11.22, 1.11, 6.76], [2.72, 0.28, 5.61], [9.76, 10.5, 4.58], [2.59, 13.42, 9.35], [10.88, 9.15, 12.08]], "Te": [[9.24, 12.88, 13.26], [2.28, 1.64, 7.67], [6.75, 3.17, 1.36], [5.12, 0.3, 13.28], [4.97, 7.54, 0.52], [8.86, 7.79, 5.95], [0.83, 11.71, 10.37], [1.55, 1.22, 1.65], [14.03, 0.57, 10.27], [1.33, 12.11, 3.1], [4.9, 12.73, 8.65], [8.77, 12.34, 6.2], [4.46, 11.09, 12.67], [5.51, 2.75, 5.15], [13.86, 12.7, 6.52], [1.35, 7.95, 3.59], [1.76, 10.37, 13.13], [0.19, 14.45, 4.53], [7.32, 1.61, 11.11], [12.46, 7.73, 1.04]]}}, "density": {"method": "The volume that VASP's r²SCAN+rVV10 gave after the learned potential's quench.", "known_error": "It was about 4% under the measured density in 32 chalcogenide glasses and films.", "g_per_cm3": 4.87}, "thermal_conductivity": {"method": "Calculated by the harmonic theory of Allen and Feldman, in r²SCAN+rVV10 without spin, by our plane-wave PAW DFT code. That relaxed the cell's atoms again at its volume, to 0.003 eV/Å, and found its force constants by perturbation theory, at 300 eV and Γ. They were interpolated to 4×4×4 wavevectors, with the long-ranged forces of the Born charges. A mode's diffusivity sums its couplings to the others by the heat flux, and we gave that sum's delta function a Gaussian's standard deviation of 0.32 meV, which is four spacings of the lower half of the modes. The modes have Bose–Einstein statistics, and the structure is frozen at every temperature. Anharmonicity, the long free paths of sound waves, any electrons' heat and a film's interfaces are left out.", "known_error": "It usually reads low, and it failed its check on changes. For about 35 chalcogenide glasses and films at room temperature, it gave a median of about 0.75 of the measured value, and 0.6 to 1.15 for eight in ten. Most bulk selenides read about 0.7, as did Ge₂Sb₂Te₅, the best-measured film, while one laboratory's films and two Te-rich glasses mostly read high. It followed the changes among bulk Ge–Ga–Se glasses, but among like tellurides it did worse than assuming none. Other temperatures are unchecked, and many such glasses soften or crystallise below 600 K.", "at_300_k_w_per_m_k": 0.143, "along_x_y_and_z_at_300_k_w_per_m_k": [0.136, 0.161, 0.131], "by_temperature_w_per_m_k": {"100 K": 0.133, "150 K": 0.139, "200 K": 0.141, "250 K": 0.142, "300 K": 0.143, "400 K": 0.143, "500 K": 0.144, "600 K": 0.144}}, "dielectric_response": {"method": "Perturbation theory in r²SCAN+rVV10 by our DFT code, on one shifted k-point, with the ions' part from the harmonic modes at Γ. One soft mode can dominate that part in a cell.", "known_error": "These weren't checked against measurements, and defect levels in a quenched cell's gap can inflate them. In 99 chalcogenide cells the electronic constant was a median 6% above that of a method in VASP, and the static one 9%. In this cell, the program warned that the k-points may be too few for this response.", "electronic_dielectric_constant": 11.2, "static_dielectric_constant": 25.5, "mean_born_charges_e": {"In": 3.16, "Se": -0.84, "Te": 1.76}}, "run_times": ["r²SCAN+rVV10 relaxation, perturbation theory with a field and Allen–Feldman sums in our DFT code (100 atoms): 1,291 s on 16 vCPUs (AMD EPYC)."]}